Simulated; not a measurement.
{"formula": "LiBH4", "space_group": "Pnma", "property": "pair of antisites", "of": {"defect": "B and Li on each other's sites", "ends_as": "another defect, in which an exchanged atom lies far from the site that it was given", "charge": 0}, "method": {"name": "r²SCAN supercell, relaxed in a fixed cell", "program": "dft", "known_error": "It wasn't checked against measurement; in our tests larger cells changed it by up to 0.52 eV, and may change it by more where the two atoms aren't neighbours or leave their sites."}, "notes": ["Two nearby atoms of unlike elements, from among B and Li, were exchanged in a supercell of 96 atoms that repeats every 9.7 Å, and all atoms were relaxed in the fixed cell.", "Only the neutral defect was calculated, though in a crystal with a gap a charged one may cost less.", "The remaining notes are on the crystal's structure and ground state.", "The gap in r²SCAN is typically 20 to 30% too narrow, by our tests."], "caution": "Some of these results are doubtful; see the notes after them.", "values": {"energy_to_exchange_two_nearby_atoms_eV": 2.4}, "structure": {"cell": {"a": 7.189, "b": 4.369, "c": 6.548}, "sites": [["Li", "4c", 0.1563, 0.25, 0.1138], ["B", "4c", 0.3105, 0.25, 0.4257], ["H", "4c", 0.4038, 0.25, 0.2695], ["H", "4c", 0.4105, 0.25, 0.5757], ["H", "8d", 0.2099, 0.0258, 0.4243]], "relaxed_in": "r²SCAN", "starting_structure": "a calculated one from the Materials Project"}, "ground_state": {"method": "r²SCAN", "program": "dft", "energy_above_hull_meV_per_atom": 0, "magnetic_order": "none"}, "notes_on_the_results": {"notes": ["The cheapest pair that stays exchanged is B–Li (2.52 Å), whose exchange takes 2.40 eV.", "The exchanged Li ends 1.6 Å and the exchanged B ends 1.7 Å from the site that it was given, so the energy is that of what the swap turns into, and not of a plain pair of antisites. The distances that shorten by 0.4 Å or more, to under 3.6 Å, are 1 B–H from 1.98 to 1.20 Å, 1 B–H from 3.17 to 1.20 Å, 1 B–H from 2.25 to 1.21 Å, 1 B–Li from 3.47 to 2.28 Å, 1 B–H from 2.16 to 1.31 Å, 1 H–Li from 2.29 to 1.86 Å and 49 more, which may include new bonds. In all, 1 B, 1 Li and 3 H move by 0.8 to 1.7 Å.", "The crystal's gap in r²SCAN is 7.61 eV, and the swap leaves 2.0 electrons in it, about 1.3 eV above the valence band, and 2.0 empty states in it, about 7.2 eV above the valence band. Further empty levels lie down to about 0.2 eV under the conduction band, and further filled levels lie up to about 0.1 eV above the valence band.", "One Li lies 5.8 Å away, about as far as the supercell reaches, yet its bond to one H, which is 4.6 Å from the defect, goes from 2.29 to 2.19 Å. So the distortion may be that of the defect and its copies together, and a lone one's may differ. A learned potential (PET-OMat) gave DFT its first guesses. It also pushed the atoms around this pair to look for other minima, and the lowest that it reached in that way led DFT to the form that counts. Also relaxed: B–Li (2.50 Å) from a pushed guess, 0.24 eV higher. B–Li (2.32 Å) doesn't count, since on relaxing one of the two atoms goes back to its own site. But the exchange of B–Li (2.32 Å) then leaves another defect, with an atom of Li 2.7 Å from the nearest Li site. That takes only about 0.9 eV, on the relaxation's k-points and with no further check, so the crystal may disorder more easily than its swap suggests."]}, "run_times": {"this_property": ["The learned potential PET-OMat, relaxations of a supercell with an antisite pair (96 atoms, 3 defect positions): 3.4 min on 16 vCPUs (AMD EPYC).", "r²SCAN relaxation in a fixed cell, 4 runs (96 atoms, 2×2×2 k-mesh): from 24 s (6 steps) to 30 s (19 steps) on 16 vCPUs (Intel Xeon), summing to 1.8 min.", "r²SCAN single point, 7 runs (96 atoms): from 8 s (16 k-points) to 29 s (2×2×2 k-mesh, spin-polarised) on 16 vCPUs, summing to 2.4 min.", "r²SCAN single point, 2 runs (24 atoms): 9 s (64 k-points) and 9 s (32 k-points) on 4 vCPUs (Intel Xeon).", "Together these used 2.0 vCPU-hours.", "Its runs, timed or not, include those on the perfect crystal."]}}